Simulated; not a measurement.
{"formula": "CoNb2O6", "space_group": "Pbcn", "property": "relaxed structure and formation energy", "method": {"name": "r²SCAN+U (U = 2.3 eV on Co)", "program": "dft", "known_error": "On oxides and halides with a U in our tests, it missed measured formation enthalpies by 0.03 eV per atom and volumes by 1% on average. Its competing phases and elements may have used any of our builds. Put on one zero, their energies agreed within 0.13 meV per atom in nine of ten, but about one magnetic run in fifty ended in another state."}, "notes": ["A learned potential took the relaxation's first steps, and DFT finished it. No distortion of lower symmetry was looked for, except any that an order of spins or orbitals brings, so the crystal may be unstable against one.", "The hull is built from a list of measured and predicted phases of these elements, in the same method. Most of those were relaxed by a learned potential and then loosely by DFT, which in a few left the potential's cell as it was.", "The energies of the metals with a U, and of O₂, F₂ and Cl₂, each have a shift that is fitted to measured formation enthalpies.", "A label such as O1 counts that element's sites, in the structure's order.", "The formation energy is relative to Co's fitted energy, bcc Nb and O₂'s fitted energy.", "In our tests on oxides, the gap in r²SCAN with a U missed measured ones by 0.5 eV on average, and was about as often too wide as too narrow.", "r²SCAN+U can choose the wrong magnetic order, or give one to a crystal that really has none."], "caution": "Some of these results are doubtful; see the notes after them.", "structure": {"cell": {"a": 14.157, "b": 5.744, "c": 5.046}, "sites": [["Co", "4c", 0, 0.1588, 0.25], ["Nb", "8d", 0.1598, 0.3188, 0.7482], ["O", "8d", 0.0789, 0.1188, 0.907], ["O", "8d", 0.0958, 0.3947, 0.425], ["O", "8d", 0.2445, 0.3753, 0.0773]], "relaxed_in": "r²SCAN+U (U = 2.3 eV on Co)", "before_relaxation": {"source": "a measured one from the Crystallography Open Database", "space_group": "Pbcn", "cell": {"a": 14.148, "b": 5.712, "c": 5.045}, "sites": [["Co", "4c", 0, 0.1818, 0.25], ["Nb", "8d", 0.1616, 0.3242, 0.7445], ["O", "8d", 0.0753, 0.1153, 0.8884], ["O", "8d", 0.0952, 0.3966, 0.4329], ["O", "8d", 0.2477, 0.3762, 0.0693]]}}, "values": {"formation_energy_eV_per_atom": -2.664, "energy_above_hull_meV_per_atom": 0, "band_gap_eV": 2.88, "gap_is_direct": false, "least_direct_gap_eV": 2.91, "density_g_per_cm3": 5.52, "volume_Å3_per_atom": 11.4, "magnetic_order": "ferromagnetic", "kind_of_order_is_decided_in_this_method": false, "net_moment_μB_per_formula_unit": 3.0, "dimensions_of_bonding": 3, "is_polar": false, "nearest_neighbours_Å": {"Nb–O": 1.81, "Co–O": 2.07}, "neighbours": {"Co": "6 O (2 at 2.07, 2 at 2.10 and 2 at 2.11 Å) [CoO₆ octahedron, angles 81 to 100°]", "Nb": "6 O at 1.81 to 2.30 Å [NbO₆ octahedron, uneven bonds, angles 76 to 106°]", "O1": "1 Nb at 1.81 Å and 2 Co at 2.07 and 2.10 Å", "O2": "2 Nb at 1.92 and 2.08 Å and 1 Co at 2.11 Å", "O3": "3 Nb (1 at 1.95, 1 at 2.07 and 1 at 2.30 Å)"}, "shortest_distances_of_other_pairs_Å": {"Co–Co": 3.11, "Nb–Nb": 3.27, "Co–Nb": 3.5}, "lowest_mixture_of_other_formulas": [{"formula": "Nb2O5", "space_group": "C2/c", "share_of_atoms": 0.583, "formation_energy_eV_per_atom": -2.995, "structure_is_from": "the Materials Project"}, {"formula": "Co4Nb2O9", "space_group": "P-3c1", "share_of_atoms": 0.417, "formation_energy_eV_per_atom": -2.091}], "energy_above_that_mixture_meV_per_atom": -46}, "measured": ["Measured at an unlisted temperature: a = 14.148 Å, b = 5.712 Å and c = 5.045 Å (Weitzel, Zeitschrift für Kristallographie 144, 238, 1976; COD 8103680). The relaxed volume is 0.6% larger. In the measured cell, the relaxed fractional coordinates put every atom within 0.14 Å of its measured place.", "The measured magnetic order is antiferromagnetic, doubling the 5.7 Å axis, at low temperature (quoted by Cabrera et al., arXiv:1402.7355, 2014).", "The measured Néel temperature is 2.95 K, into an incommensurate spin-density wave (quoted by Woodland et al., arXiv:2308.07699, 2023).", "A real order can be non-collinear, or repeat over a longer distance than any of the few arrangements that are calculated.", "Measured: density 5.56 g/cm³.", "Measured: volume 11.32 Å³/atom (diffraction)."], "notes_on_the_results": {"notes": ["Another state ties with parallel spins, which are shown by convention.", "Through its 6 O, Co shares edges with 2 Co, and corners with 8 Nb. Through its 6 O, Nb shares edges with 2 Nb, and corners with 4 Co and 4 Nb (Nb–O–Nb 129 to 132°).", "Another structure of this formula, one from the Materials Project in space group P4_2/mnm, lies 24 meV per atom above the crystal.", "The relaxed crystal is itself among the listed phases, one from the Materials Project, and the Materials Project or the COD lists a sample in its space group.", "The magnetic order is undecided, since the lowest states are too close to rank with confidence.", "The gap depends on the order: in r²SCAN+U and on the same k-points, another state, with opposed spins and no net moment, has a gap that is 0.14 eV wider.", "Occupations of the d shells' natural orbitals, out of 1 for each spin, with U = 2.3 eV on Co: Co, majority 1.00 × 3, 0.99 × 2 and minority 0.99 × 2, 0.11, 0.10, 0.04.", "The electrons with a U may settle in several states, and this is the lowest that a search found in this cell.", "The band gap is indirect, from Γ to a point near k = (0, 0, 0.17). At their nearest, the two edges' k-points lie 0.21 Å⁻¹ apart. Both edges of the gap belong to the minority spin. The least direct gap within one spin lies at a point near k = (0, 0, 0.11). Here k is in the reciprocal axes of the conventional cell."]}, "run_times": {"relaxation_and_ground_state": ["The learned potential PET-OMat, first guess at the structure, which DFT may not use (36 atoms): 11 s on 4 vCPUs (Intel Xeon).", "r²SCAN+U single point, 9 runs (36 atoms): from 17 s (12 k-points, spin-polarised, light settings) to 59 s (24 k-points, spin-polarised, light settings) on 4 vCPUs (AMD EPYC), summing to 5.4 min.", "r²SCAN+U single point, 15 runs (spin-polarised): from 11 s (36 atoms, 30 k-points, light settings) to 90 s (72 atoms, 18 k-points, light settings) on 16 vCPUs, summing to 9.3 min.", "r²SCAN+U search for the lowest filling of the orbitals, 2 runs (36 atoms, 9 k-points, spin-polarised, light settings): 25 s to 7.0 min each on 4 vCPUs (AMD EPYC).", "r²SCAN+U relaxation (36 atoms, 24 k-points, spin-polarised, 6 steps): 33 s on 16 vCPUs (Intel Xeon).", "r²SCAN+U single point with band energies, 3 runs (36 atoms, 96 k-points, spin-polarised): from 30 s (bands at 7 k-points) to 47 s (bands at 49 k-points) on 16 vCPUs (AMD EPYC), summing to 1.9 min.", "Together these used 4.0 vCPU-hours."]}}